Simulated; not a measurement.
{"formula": "AgCuZnSiTe4", "space_group": "I-4", "property": "point defect", "of": {"defect": "Si vacancy"}, "method": {"name": "r²SCAN+rVV10 supercell at one k-point, searched from several starting structures in PBEsol, corrected for its size, and set against HSE06's band edges", "program": "VASP 6.6.1, with our DFT code for the band edges and the permittivity, and pydefect 0.10.1 for the correction", "known_error": "This sort of defect wasn't checked systematically, but donors' levels deeper than 0.1 eV were 0.4 eV from measured ones on average, and anion vacancies' 0.6 eV; formation energies were 0.5 eV off for Schottky and Frenkel pairs, nearly all in halides, and a like calculation of neutral oxygen vacancies was 0.8 eV off."}, "notes": ["The remaining notes are on the crystal's structure and ground state.", "The ground state's two gaps alone don't show whether spin–orbit coupling has inverted the bands.", "r²SCAN+rVV10 puts Cu's and Ag's filled d levels too high, so such a compound's gap is typically 0.6 to 1.1 eV too narrow, and can close.", "With spin–orbit coupling a gap in r²SCAN+rVV10 is usually too narrow, unless the bands are inverted, so it needn't be nearer the real one than the gap without."], "caution": "Some of these results are doubtful; see the notes after them.", "values": {"host_band_gap_eV": 0.98, "stable_charges": [0, -1, -2], "further_charges_may_be_stable": true, "transition_levels": [{"charges": "0/-1", "above_valence_band_eV": null, "below_conduction_band_eV": null}, {"charges": "-1/-2", "above_valence_band_eV": null, "below_conduction_band_eV": null}], "formation_energy_with_fermi_level_at_valence_band_top_eV": {"0": null, "-1": null, "-2": 2.71, "-3": 3.71, "-4": 5.11}, "formation_energy_with_fermi_level_in_mid_gap_eV": null, "growth_for_these_energies": {"favours_the_defect": "most", "chemical_potentials_from_elements_at_0_K_eV": {"Si": -0.23}, "in_equilibrium_with": ["the phases into which the crystal would decompose, in its place", "solid Si₂Te₃ from our own calculations", "solid SiTe₂ (structure by analogy)"]}, "unpaired_electrons": {"-1": 1, "-2": null}}, "structure": {"cell": {"a": 6.038, "c": 12.176}, "sites": [["Ag", "2a", 0, 0, 0], ["Cu", "2b", 0, 0, 0.5], ["Zn", "2c", 0, 0.5, 0.25], ["Si", "2d", 0, 0.5, 0.75], ["Te", "8g", 0.228, 0.2461, 0.6266]], "relaxed_in": "r²SCAN+rVV10", "starting_structure": "a calculated one from the Open Quantum Materials Database"}, "ground_state": {"method": "r²SCAN+rVV10", "program": "our DFT code", "energy_above_hull_meV_per_atom": 28, "magnetic_order": "none"}, "notes_on_the_results": {"notes": ["Charges from +2 to −4 were calculated, in a supercell of 48 atoms whose images lie 11.3 Å apart. There, at one mean-value k-point, away from Γ, VASP relaxed 40 defect structures with PBEsol, and then, with r²SCAN+rVV10, the best at each charge that the defect held. A relaxation stops, often at its first step in the second functional, once it is predicted to gain under 4 meV more in the first or 8 meV in the second, and that gain is counted. One that runs out of steps may have up to 50 meV left. The size correction (after Kumagai and Oba) uses a static permittivity of 11.1 to 11.9 by axis, from our DFT code's perturbation theory with r²SCAN. That functional gives this crystal a direct gap of only 0.48 eV, so the permittivity is a rough one, from a coarse k-mesh that avoids the points of high symmetry.", "Aligned by the mean electrostatic potential, HSE06's valence-band top lies 0.36 eV below r²SCAN+rVV10's, and its conduction-band bottom 0.16 eV above r²SCAN+rVV10's, whose gap is 0.46 eV with the supercell's settings. These values leave out spin–orbit coupling, which narrows the ground state's gap by 0.17 eV. Unless it is said below, a deep level stays put while those edges move, so its depth changes by that edge's shift.", "The level (0/−1) isn't given: a further hole may well be held like the one before it, but this method can't show how deeply. It isn't clear whether one of its orbitals shifts with a band edge from r²SCAN to HSE06, which leaves its level (−1/−2) unsettled.", "At a charge of −2, its 4 nearest Te (at first 2.55 Å away) move about 0.15 Å inwards. At a charge of −1, with one unpaired electron and 59% of the atoms' spin on three Te and two Cu, its 4 nearest Te (at first 2.55 Å away) move by 0.1 to 0.3 Å inwards. At a charge of +1, with one unpaired electron and 49% of the atoms' spin on one Te and one Cu, one Te atom nearby moves 1.6 Å towards the site, and then has 1 Ag at 2.80 Å and 2 Te at 2.85 Å.", "At a charge of +2 it or the atoms near it can rearrange, but the best such structure that was found misses being stable by 0.07 eV where it comes nearest: one Te atom nearby moves 2.2 Å, into the empty site, and then has 3 Te at 2.84 to 2.86 Å.", "These energies put the crystal 28 meV per atom above its competing phases of other formulas, which is within the functional's error, so it is taken as level with them, which narrows the chemical potentials' range or fixes them.", "At a charge of −2 the defect can capture a hole from the valence-band top, which frees 0.63 eV. Its luminescence isn't settled, since its level (−1/−2) turns on whether one of its orbitals moves with a band edge, which is in doubt, so these numbers are only for information. The atoms then move, by 2.6 amu^½ Å in mass-weighted distance, and give 0.07 eV to phonons, so the emission peaks at 0.56 eV. Of that relaxation, 0.02 eV is the correction for the cell's size, mostly for the ions' polarisation beyond it. The motion and its forces are only those within the cell. They relax too little within the cell for the phonons' energy to be told from noise, but by a classical estimate the band is 0.14 eV wide at half its height at 300 K. As it came, that energy is 13 meV, for a Huang–Rhys factor of 5.5, which is only for information. The two states' parabolas cross 1.1 eV up, which is the classical barrier to capture without light. Any error in HSE06's gap passes into these energies.", "At a charge of −2 or above, the vacancy's holes can bond the anions around it in many ways. So further starting structures brought those anions together, or moved one towards the empty site. The most promising new structures, if any, were also relaxed in r²SCAN+rVV10, and count where it finds them clearly lower. A still lower one isn't ruled out. The spin isn't settled, since with two unpaired electrons the charge of −2 lies only about 0.05 eV higher than with none. Not every starting structure settled in the search for a distortion that traps a hole at a charge of −2, so a lower state at a charge of −1 may have been missed.", "These further numbers aren't settled. By r²SCAN+rVV10's own states, at +2, +1, 0, −1, −2, −3 and −4, (0/−1) lies 0.20 eV inside the valence band, and (+1/−1) lies 0.04 eV above the valence-band top.", "The energy at a charge of +1 turns on whether one of its orbitals shifts with a band edge from r²SCAN to HSE06, so neither that nor its levels are settled. Whether a charge more positive than 0 is stable isn't known, since that turns on an energy that this method can't give.", "These numbers aren't settled, and are only for information. With the Fermi level at the valence-band top, the formation energy came out at 2.07 eV at a charge of +2, 2.00 eV at +1, 2.04 eV or less at 0 and 2.08 eV at −1. A bound isn't a run's energy, but that of the next charge with a weakly bound carrier added. Counted from the valence-band top, the runs put the level (−1/−2) at 0.63 eV. In mid-gap the formation energy came out at 1.59 eV.", "The size correction reaches 3.0 eV, so the energy at a charge of −3 and −4 is less sure. Each charge's spin was chosen at a k-point that splits degenerate levels, and in PBEsol unless another came close there, so a higher one may be the true one. Only the nearest neighbours are listed, so longer bonds may be left out."]}, "run_times": {"this_property": ["Our DFT code, r²SCAN single point, 2 runs (8 atoms): 7 s (4×4×4 k-mesh) and 31 s (200 k-points) on 4 vCPUs (Intel Xeon).", "Our DFT code, r²SCAN single point with band energies, 3 runs (8 atoms): from 6 s (5×5×5 k-mesh, bands at 3 k-points) to 46 s (5×5×5 k-mesh, bands at 97 k-points) on 4 vCPUs, summing to 63 s.", "Our DFT code, HSE06 single point with band energies (8 atoms, 75 k-points, bands at 2 k-points): 2.1 min on 16 vCPUs (AMD EPYC).", "Our DFT code, HSE06 single point (8 atoms, 75 k-points): 58 s on 16 vCPUs (AMD EPYC).", "Our DFT code, r²SCAN DFPT permittivity and Born charges with their ground state (8 atoms, 4×4×4 k-mesh): 3.7 min on 16 vCPUs (AMD EPYC).", "Our DFT code, r²SCAN DFPT Γ-point phonons with their ground state (8 atoms, 4×4×4 k-mesh): 13 min on 16 vCPUs (AMD EPYC).", "pydefect, finite-size charge corrections, 42 runs: 2 to 3 s each on 4 vCPUs, summing to 90 s.", "Its runs, timed or not, include those on the perfect crystal, and any on an element, but not those behind its hull of competing phases."]}}